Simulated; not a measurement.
{"formula": "CuFeIBr3", "space_group": "P1", "property": "relaxed structure and formation energy", "method": {"name": "r²SCAN+U+rVV10 (U = 2.5 eV on Fe)", "program": "dft", "known_error": "On oxides and halides with a U in our tests, it missed measured formation enthalpies by 0.03 eV per atom and volumes by 2% on average. Its competing phases and elements may have used any of our builds. Put on one zero, their energies agreed within 0.13 meV per atom in nine of ten, but about one magnetic run in fifty ended in another state."}, "notes": ["A learned potential took the relaxation's first steps, and DFT finished it. No distortion of lower symmetry was looked for, except any that an order of spins or orbitals brings, so the crystal may be unstable against one.", "The values with spin–orbit coupling rest on a further run, with no atom moved and the spins started along c. All the others leave it out.", "The hull is built from a list of measured and predicted phases of these elements, in the same method. Most of those were relaxed by a learned potential and then loosely by DFT, which in a few left the potential's cell as it was.", "The energies of the metals with a U, and of O₂, F₂ and Cl₂, each have a shift that is fitted to measured formation enthalpies.", "A label such as Br1 counts that element's sites, in the structure's order.", "Our list of phases has no other structure of this formula, so none was compared.", "r²SCAN binds monovalent Cu in halides too weakly against divalent Cu and the metal, by 0.3 to 0.5 eV for each Cu atom in our tests against measurement. So it makes the real CuCl, CuBr and CuI unstable, and halides with less Cu too stable.", "Its gap is called direct or indirect in the zone of the magnetic cell, which is twice as large as the crystal's primitive cell and folds its bands.", "In our tests on five chlorides and bromides, the gap in r²SCAN with a U was up to 1.5 eV too narrow.", "r²SCAN+U+rVV10 can choose the wrong magnetic order, or give one to a crystal that really has none."], "structure": {"cell": {"a": 5.706, "b": 5.759, "c": 6.714, "alpha": 114, "beta": 114.86, "gamma": 90.42}, "sites": [["Cu", "1a", 0, 0, 0], ["Fe", "1a", 0.7373, 0.2306, 0.488], ["I", "1a", 0.1374, 0.6139, 0.7467], ["Br", "1a", 0.379, 0.362, 0.2443], ["Br", "1a", 0.625, 0.1221, 0.7471], ["Br", "1a", 0.8666, 0.8759, 0.2482]], "relaxed_in": "r²SCAN+U+rVV10 (U = 2.5 eV on Fe)", "before_relaxation": {"source": "a calculated one from the Open Quantum Materials Database", "space_group": "P1", "cell": {"a": 5.868, "b": 5.915, "c": 6.768, "alpha": 114.56, "beta": 115.47, "gamma": 90.13}, "sites": [["Cu", "1a", 0, 0, 0], ["Fe", "1a", 0.7405, 0.2312, 0.4872], ["I", "1a", 0.1266, 0.6105, 0.744], ["Br", "1a", 0.3804, 0.3502, 0.2441], ["Br", "1a", 0.6371, 0.1238, 0.7447], ["Br", "1a", 0.8633, 0.8833, 0.2449]]}}, "values": {"formation_energy_eV_per_atom": -0.476, "energy_above_hull_meV_per_atom": 91, "band_gap_eV": 1.01, "gap_is_direct": false, "least_direct_gap_eV": 1.06, "density_g_per_cm3": 4.52, "volume_Å3_per_atom": 29.77, "magnetic_order": "antiferromagnetic", "kind_of_order_is_decided_in_this_method": true, "net_moment_μB_per_formula_unit": 0.0, "formation_energy_with_spin_orbit_eV_per_atom": -0.471, "band_gap_with_spin_orbit_eV": 0.95, "dimensions_of_bonding": 3, "is_polar": true, "nearest_neighbours_Å": {"Fe–Br": 2.38, "Cu–Br": 2.43, "Cu–I": 2.55}, "neighbours": {"Cu": "3 Br at 2.43 Å and 1 I at 2.55 Å [CuBr₃I tetrahedron, angles 107 to 113°]", "Fe": "3 Br at 2.38 Å and 1 I at 2.56 Å [FeBr₃I tetrahedron, angles 106 to 113°]", "I": "1 Cu at 2.55 Å and 1 Fe at 2.56 Å (Cu–I–Fe 107°)", "Br1": "1 Fe at 2.38 Å and 1 Cu at 2.43 Å (Fe–Br–Cu 107°)", "Br2": "1 Fe at 2.38 Å and 1 Cu at 2.43 Å (Fe–Br–Cu 109°)", "Br3": "1 Fe at 2.38 Å and 1 Cu at 2.43 Å (Fe–Br–Cu 109°)"}, "shortest_distances_of_other_pairs_Å": {"Cu–Fe": 3.87}, "lowest_mixture_of_other_formulas": [{"formula": "FeBr2", "space_group": "P-3m1", "share_of_atoms": 0.5, "formation_energy_eV_per_atom": -0.838, "structure_is_from": "the Materials Project"}, {"formula": "CuBr2", "space_group": "C2/m", "share_of_atoms": 0.25, "formation_energy_eV_per_atom": -0.422, "structure_is_from": "the Materials Project"}, {"formula": "Cu3I4", "space_group": "P-43m", "share_of_atoms": 0.194, "formation_energy_eV_per_atom": -0.217, "structure_is_from": "OQMD"}, {"formula": "I2", "share_of_atoms": 0.056}], "energy_above_that_mixture_meV_per_atom": 91}, "notes_on_the_results": {"notes": ["Through its 1 I and 3 Br, Cu shares corners with 4 Fe. Through its 1 I and 3 Br, Fe shares corners with 4 Cu.", "The formation energy is relative to fcc Cu, Fe's fitted energy, solid I₂ and solid Br₂.", "Occupations of the d shells' natural orbitals, out of 1 for each spin, with U = 2.5 eV on Fe: Fe, majority 1.00 × 5 and minority 0.34, 0.29, 0.26, 0.12 × 2."]}, "run_times": {"relaxation_and_ground_state": ["The learned potential PET-OMat, first guess at the structure, which DFT may not use (6 atoms): 7 s on 4 vCPUs (AMD EPYC).", "r²SCAN+U+rVV10 single point, 3 runs (6 atoms): from 33 s (48 k-points, spin-polarised) to 36 s (4×4×4 k-mesh, spin-polarised) on 4 vCPUs (Intel Xeon), summing to 1.7 min.", "r²SCAN+U+rVV10 single point, 18 runs (spin-polarised): from 8 s (6 atoms, 120 k-points, light settings) to 40 s (6 atoms, 288 k-points) on 16 vCPUs (Intel Xeon), summing to 6.2 min.", "r²SCAN+U+rVV10 relaxation, 2 runs (6 atoms, 120 k-points, spin-polarised): 41 s (2 steps) and 44 s (7 steps) on 16 vCPUs (Intel Xeon).", "r²SCAN+U+rVV10 single point with band energies, 3 runs (12 atoms, spin-polarised): from 16 s (16 k-points, bands at 11 k-points) to 69 s (120 k-points, bands at 74 k-points) on 16 vCPUs (Intel Xeon), summing to 2.2 min.", "r²SCAN+U+rVV10+SOC single point with band energies (12 atoms, 16 k-points, bands at 11 k-points): 32 s on 16 vCPUs (Intel Xeon).", "Together these used 2.9 vCPU-hours."]}}